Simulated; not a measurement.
{"formula": "Zn2AlAsO6", "space_group": "C2/c", "property": "Seebeck coefficient against doping and temperature", "of": {"carriers": "electrons"}, "method": {"name": "Boltzmann equation at a constant relaxation time, on HSE06's bands with spin–orbit coupling, as our own script fitted them to its levels and r²SCAN's", "program": "The DFT code and BoltzTraP2 26.3.1", "known_error": "In our only tests with gaps over 1 eV in r²SCAN, on three oxides and TiCoSb, whose gaps reach 2.2 eV, it fell short of all 14 measured coefficients, typically by a third."}, "notes": ["BoltzTraP2 interpolated the bands from 350 k-points that symmetry leaves distinct, and misses further points near the edges by about 2 meV.", "Each mass is that of one parabolic band with as many electrons and the same conductivity or Seebeck coefficient.", "The values without an axis are for grains of all orientations side by side. In so low a symmetry the axes are the conductivity's principal ones, which are found anew at each doping and temperature.", "While one sign of carrier conducts, the coefficient depends on how the relaxation time changes with energy, and not on its length. The second set of values has scattering in proportion to the density of states, which in doped crystals missed measurements by more, nearly always falling short, and sometimes had the wrong sign.", "The highest power factor is sought among the dopings of 10¹⁷ to 10²¹ per cm³ that give the coefficient the carriers' own sign, and leave the Fermi level within 0.5 eV of the gap.", "Doping only moves the Fermi level in the static crystal's bands, which is crude at 10²¹ per cm³. Phonon drag and polarons are left out, and whether the crystal can be so doped or so heated isn't calculated.", "The remaining notes are on the crystal's structure and ground state.", "The gap in r²SCAN is typically 20 to 30% too narrow, by our tests."], "caution": "Some of these results are doubtful; see the notes after them.", "structure": {"cell": {"a": 9.525, "b": 8.597, "c": 4.989, "beta": 97.34}, "sites": [["Zn", "8f", 0.1886, 0.0986, 0.2906], ["Al", "4e", 0, 0.4146, 0.25], ["As", "4e", 0, 0.7623, 0.25], ["O", "8f", 0.1003, 0.2667, 0.0804], ["O", "8f", 0.1033, 0.4153, 0.6149], ["O", "8f", 0.1238, 0.105, 0.6459]], "relaxed_in": "r²SCAN", "starting_structure": "a calculated one from the Alexandria database"}, "values": {"net_doping_per_cm3": [1e+18, 1e+19, 1e+20, 1e+21], "seebeck_coefficient_microvolt_per_K": {"300 K": [-351, -166, -47, null], "600 K": [-441, -248, -89, null], "900 K": [-494, -299, -126, null]}, "seebeck_coefficient_with_scattering_by_density_of_states_microvolt_per_K": {"300 K": [-301, -127, -27, null], "600 K": [-391, -201, -56, null], "900 K": [-443, -249, -83, null]}, "seebeck_coefficient_by_axis_microvolt_per_K": {"best conducting": {"300 K": [-351, -166, -47, null], "600 K": [-441, -248, -90, null], "900 K": [-495, -300, -126, null]}, "second": {"300 K": [-351, -167, -46, null], "600 K": [-441, -248, -89, null], "900 K": [-494, -299, -125, null]}, "third": {"300 K": [-350, -166, -46, null], "600 K": [-440, -247, -89, null], "900 K": [-494, -298, -125, null]}}, "conductivity_over_relaxation_time_1e18_per_ohm_m_s": {"300 K": [0.084, 0.83, 7.7, null], "600 K": [0.081, 0.81, 7.6, null], "900 K": [0.079, 0.78, 7.4, null]}, "conductivity_over_relaxation_time_by_axis_1e18_per_ohm_m_s": {"best conducting": {"300 K": [0.085, 0.84, 7.8, null], "600 K": [0.083, 0.82, 7.7, null], "900 K": [0.08, 0.79, 7.5, null]}, "second": {"300 K": [0.085, 0.84, 7.8, null], "600 K": [0.082, 0.82, 7.7, null], "900 K": [0.08, 0.79, 7.5, null]}, "third": {"300 K": [0.081, 0.81, 7.4, null], "600 K": [0.079, 0.78, 7.3, null], "900 K": [0.076, 0.75, 7.1, null]}}, "fermi_level_above_the_conduction_band_bottom_eV": {"300 K": [-0.04, 0.04, 0.23, null], "600 K": [-0.13, 0.0, 0.21, null], "900 K": [-0.25, -0.06, 0.2, null]}, "conductivity_mass_in_electron_masses": {"300 K": [0.34, 0.34, 0.37, null], "600 K": [0.35, 0.35, 0.37, null], "900 K": [0.36, 0.36, 0.38, null]}, "seebeck_mass_in_electron_masses": {"300 K": [0.33, 0.33, 0.34, null], "600 K": [0.33, 0.33, 0.34, null], "900 K": [0.34, 0.34, 0.34, null]}, "highest_power_factor_over_relaxation_time_1e10_W_per_m_K2_s": {"300 K": 2.4, "600 K": 6.5, "900 K": 12}, "doping_at_that_power_factor_per_cm3": {"300 K": 2e+19, "600 K": 4e+19, "900 K": 9e+19}, "seebeck_coefficient_at_that_power_factor_microvolt_per_K": {"300 K": -130, "600 K": -136, "900 K": -135}, "gap_of_these_bands_eV": 4.32}, "ground_state": {"method": "r²SCAN", "program": "dft", "energy_above_hull_meV_per_atom": 41, "magnetic_order": "none"}, "notes_on_the_results": {"notes": ["The bands are r²SCAN's, corrected by a fit to HSE06's own levels at 41 k-points. Near the edges the fit misses a point that is left out of it by about 5 meV, on average.", "The bands have a gap of 4.32 eV, against a gap of 3.08 eV in r²SCAN with spin–orbit coupling.", "Within 0.3 eV of their bottom, the conduction bands have minima at Γ (one valley).", "A null Seebeck coefficient at one doping is where the Fermi level would lie over 0.5 eV beyond the gap, which wasn't calculated."]}, "run_times": {"this_property": ["r²SCAN+SOC single point with band energies, 7 runs (20 atoms, 48 k-points): from 14 s (bands at 11 k-points) to 61 s (bands at 96 k-points) on 16 vCPUs (Intel Xeon), summing to 5.1 min.", "Gaussian-process model of a hybrid's correction to the bands, 3 runs: 2 to 3 s each on 4 vCPUs (AMD EPYC), summing to 8 s.", "HSE06+SOC single point with band energies, 3 runs (20 atoms, 24 k-points, light settings): from 3.1 min (bands at 9 k-points) to 4.7 min (bands at 12 k-points) on 16 vCPUs (Intel Xeon), summing to 11 min.", "BoltzTraP2, band interpolation and Boltzmann transport (20 atoms, 11 bands, 350 irreducible k-points): 6 s on 4 vCPUs (AMD EPYC).", "BoltzTraP2, band interpolation and search for valleys (20 atoms, 11 bands, 350 irreducible k-points): 4 s on 4 vCPUs (AMD EPYC).", "Together these used 4.4 vCPU-hours."]}}